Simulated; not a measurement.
{"formula": "Y3CoAg", "space_group": "P-1", "property": "magnetic ground state among collinear orders", "method": {"name": "r²SCAN", "program": "dft", "known_error": "On metals of V to Ni other than oxides and halides in our tests, it told rightly whether a magnet has a net moment or is an antiferromagnet in 82 of 96, made strong magnets' net moments 14% too large on average, and gave moments to 13 of 22 that have no magnetic order. Its competing phases and elements may have used any of our builds. Put on one zero, their energies agreed within 0.13 meV per atom in nine of ten, but about one magnetic run in fifty ended in another state."}, "notes": ["The moments are spins alone, and a site's is that within a sphere whose radius is about 0.4 of its atom's shortest bond.", "A label such as Y2 counts that element's sites, in the structure's order.", "r²SCAN puts the magnetic metals Cr, Fe and Co too low in energy beside many of their compounds, so one that has been made can seem unstable, most of all where that element is among its competing phases.", "Plain r²SCAN's moments in the antiferromagnetic metals that we tested were about right where the measured ones are large, but 1 to 2 μB too high where those are about 2 μB or less. Plain r²SCAN also gives moments, small or large, to many metals that have no magnetic order."], "caution": "Some of these results are doubtful; see the notes after them.", "structure": {"cell": {"a": 5.649, "b": 6.306, "c": 8, "alpha": 73.28, "beta": 82.89, "gamma": 65.66}, "sites": [["Y", "2i", 0.0316, 0.1671, 0.1334], ["Y", "2i", 0.3761, 0.4698, 0.2237], ["Y", "2i", 0.3162, 0.1993, 0.6737], ["Co", "2i", 0.459, 0.8474, 0.9856], ["Ag", "2i", 0.1754, 0.7648, 0.5029]], "relaxed_in": "r²SCAN", "starting_structure": "a calculated one from the Alexandria database"}, "values": {"magnetic_order": "antiferromagnetic", "kind_of_order_is_decided_in_this_method": true, "net_moment_μB_per_formula_unit": 0.0, "site_moments_μB": {"Y2": [0.15, -0.15], "Y3": [0.08, -0.08], "Co": [1.22, -1.22]}, "list_of_orders": [{"order": "the ground state's order (spins opposed in none of the Co–Co pairs at 2.23 Å, none at 4.15 Å, all at 4.73 Å and all at 7.45 Å)", "energy_meV_per_magnetic_atom": -15.8}, {"order": "spins opposed in none of the Co–Co pairs at 2.23 Å, none at 4.15 Å, none at 4.73 Å and all at 7.45 Å", "energy_meV_per_magnetic_atom": -9.7}, {"order": "spins opposed in none of the Co–Co pairs at 2.23 Å, none at 4.15 Å, all at 4.73 Å and none at 7.45 Å", "energy_meV_per_magnetic_atom": -1.1}, {"order": "parallel spins", "energy_meV_per_magnetic_atom": 0}, {"order": "spins opposed in all of the Co–Co pairs at 2.23 Å, all at 4.15 Å, all at 4.73 Å and all at 7.45 Å (0.7 μB on Co)", "energy_meV_per_magnetic_atom": 61}]}, "ground_state": {"method": "r²SCAN", "program": "dft", "energy_above_hull_meV_per_atom": 64}, "notes_on_the_results": {"notes": ["By their coarse meshes of k-points, the list's energies can be several meV off.", "The crystal's relaxation moved far from the starting structure.", "Spins are parallel out to 4.15 Å, and opposed in all of the Co–Co pairs at 4.73 Å and in all at 5.65 Å. The spins form alternating (101) layers, 4.3 Å apart.", "This is the lowest state found from 26 collinear starts. The list's distances and energies, per Co, are from rougher runs with fewer k-points, on one structure close to the final one. With the two compared states relaxed and with the full k-points, this state lies 19.4 meV per Co below parallel spins. The list leaves out further states, from +0.8 up."]}}